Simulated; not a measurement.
{"formula": "LaNiIrAs2", "space_group": "P4/nmm", "property": "band gap", "method": {"name": "HSE06, without phonons or spin–orbit coupling, but for the values that name the coupling", "program": "dft", "known_error": "In our tests HSE06 closed several narrow gaps, of up to 0.3 eV, and an optical one of 0.75 eV. A zero can also be false where the real crystal has a lower symmetry."}, "structure": {"origin_choice": 2, "cell": {"a": 4.227, "c": 9.84}, "sites": [["La", "2c", 0.25, 0.25, 0.2568], ["Ni", "2c", 0.25, 0.25, 0.6137], ["Ir", "2a", 0.75, 0.25, 0], ["As", "2b", 0.75, 0.25, 0.5], ["As", "2c", 0.25, 0.25, 0.855]], "relaxed_in": "r²SCAN", "starting_structure": "a guess, made by putting other elements into another crystal's structure, and relaxing or resizing it with learned potentials"}, "values": {"band_gap_eV": 0.0, "band_gap_with_spin_orbit_eV": 0.0}, "ground_state": {"method": "r²SCAN", "program": "dft", "energy_above_hull_meV_per_atom": 10, "band_gap_eV": 0.0, "band_gap_with_spin_orbit_eV": 0.0, "magnetic_order": "none"}, "notes_on_the_results": {"notes": ["When HSE06 is made self-consistent with spin–orbit coupling, there is still no gap."]}, "run_times": {"this_property": ["HSE06 single point with band energies (10 atoms, 147 k-points, bands at 9 k-points): 51 s on 16 vCPUs (Intel Xeon).", "r²SCAN+SOC single point with band energies (10 atoms, 144 k-points, with a search for the band edges over many further k-points): 34 s on 16 vCPUs (Intel Xeon).", "HSE06+SOC single point with band energies (10 atoms, 147 k-points, bands at 4 k-points): 5.8 min on 32 vCPUs (Intel Xeon).", "Together these used 3.5 vCPU-hours."]}}